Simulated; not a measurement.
{"formula": "ZnGe(PO4)2", "space_group": "C2/m", "property": "Seebeck coefficient against doping and temperature", "of": {"carriers": "holes"}, "method": {"name": "Boltzmann equation at a constant relaxation time, on HSE06's bands with spin–orbit coupling, as our own script fitted them to its levels and r²SCAN's", "program": "The DFT code and BoltzTraP2 26.3.1", "known_error": "In our only tests with gaps over 1 eV in r²SCAN, on three oxides and TiCoSb, whose gaps reach 2.2 eV, it fell short of all 14 measured coefficients, typically by a third."}, "notes": ["BoltzTraP2 interpolated the bands from 226 k-points that symmetry leaves distinct, and misses further points near the edges by about 1 meV.", "Each mass is that of one parabolic band with as many holes and the same conductivity or Seebeck coefficient.", "The values without an axis are for grains of all orientations side by side. In so low a symmetry the axes are the conductivity's principal ones, which are found anew at each doping and temperature.", "While one sign of carrier conducts, the coefficient depends on how the relaxation time changes with energy, and not on its length. The second set of values has scattering in proportion to the density of states, which in doped crystals missed measurements by more, nearly always falling short, and sometimes had the wrong sign.", "The highest power factor is sought among the dopings of 10¹⁷ to 10²¹ per cm³ that give the coefficient the carriers' own sign, and leave the Fermi level within 0.5 eV of the gap.", "Doping only moves the Fermi level in the static crystal's bands, which is crude at 10²¹ per cm³. Phonon drag and polarons are left out, and whether the crystal can be so doped or so heated isn't calculated.", "The remaining notes are on the crystal's structure and ground state.", "The gap in r²SCAN is typically 20 to 30% too narrow, by our tests."], "structure": {"cell": {"a": 7.712, "b": 5.146, "c": 6.493, "beta": 93.41}, "sites": [["Zn", "2a", 0, 0, 0], ["Ge", "2c", 0, 0, 0.5], ["P", "4i", 0.3428, 0, 0.2716], ["O", "4i", 0.2322, 0, 0.4594], ["O", "4i", 0.2429, 0, 0.0668], ["O", "8j", 0.0374, 0.2541, 0.7135]], "relaxed_in": "r²SCAN", "starting_structure": "a calculated one, made by putting other elements into a structure from the Materials Project or the Crystallography Open Database and relaxing it with the learned potential PET-OMat"}, "values": {"net_doping_per_cm3": [1e+18, 1e+19, 1e+20, 1e+21], "seebeck_coefficient_microvolt_per_K": {"300 K": [563, 366, 180, 55], "600 K": [659, 461, 267, 107], "900 K": [717, 519, 323, 146]}, "seebeck_coefficient_with_scattering_by_density_of_states_microvolt_per_K": {"300 K": [507, 311, 132, 12], "600 K": [596, 398, 205, 39], "900 K": [648, 450, 254, 72]}, "seebeck_coefficient_by_axis_microvolt_per_K": {"best conducting": {"300 K": [562, 364, 178, 56], "600 K": [660, 462, 269, 116], "900 K": [724, 526, 330, 156]}, "second": {"300 K": [566, 370, 184, 58], "600 K": [662, 464, 270, 102], "900 K": [714, 516, 319, 136]}, "third": {"300 K": [560, 363, 176, 42], "600 K": [646, 448, 254, 84], "900 K": [701, 503, 307, 130]}}, "conductivity_over_relaxation_time_1e18_per_ohm_m_s": {"300 K": [0.017, 0.17, 1.7, 14], "600 K": [0.015, 0.15, 1.5, 12], "900 K": [0.013, 0.13, 1.2, 10]}, "conductivity_over_relaxation_time_by_axis_1e18_per_ohm_m_s": {"best conducting": {"300 K": [0.026, 0.26, 2.5, 20], "600 K": [0.023, 0.23, 2.2, 18], "900 K": [0.019, 0.19, 1.9, 16]}, "second": {"300 K": [0.018, 0.18, 1.8, 16], "600 K": [0.016, 0.16, 1.6, 13], "900 K": [0.013, 0.13, 1.3, 11]}, "third": {"300 K": [0.008, 0.08, 0.77, 5.6], "600 K": [0.0067, 0.066, 0.64, 4.7], "900 K": [0.0051, 0.051, 0.49, 3.8]}}, "fermi_level_below_the_valence_band_top_eV": {"300 K": [-0.1, -0.04, 0.03, 0.18], "600 K": [-0.27, -0.15, -0.02, 0.16], "900 K": [-0.46, -0.28, -0.1, 0.12]}, "conductivity_mass_in_electron_masses": {"300 K": [1.6, 1.6, 1.7, 2.0], "600 K": [1.8, 1.9, 1.9, 2.3], "900 K": [2.2, 2.3, 2.3, 2.8]}, "seebeck_mass_in_electron_masses": {"300 K": [1.7, 1.7, 1.7, 1.9], "600 K": [1.8, 1.8, 1.8, 1.9], "900 K": [1.9, 1.9, 1.9, 1.9]}, "highest_power_factor_over_relaxation_time_1e10_W_per_m_K2_s": {"300 K": 5.8, "600 K": 15, "900 K": 22}, "doping_at_that_power_factor_per_cm3": {"300 K": 2e+20, "600 K": 5e+20, "900 K": 8e+20}, "seebeck_coefficient_at_that_power_factor_microvolt_per_K": {"300 K": 138, "600 K": 145, "900 K": 164}, "gap_of_these_bands_eV": 5.14}, "ground_state": {"method": "r²SCAN", "program": "dft", "energy_above_hull_meV_per_atom": 23, "magnetic_order": "none"}, "notes_on_the_results": {"notes": ["The bands are r²SCAN's, corrected by a fit to HSE06's own levels at 54 k-points. Near the edges the fit misses a point that is left out of it by about 2 meV, on average.", "The bands have a gap of 5.14 eV, against a gap of 3.88 eV in r²SCAN with spin–orbit coupling.", "Within 0.3 eV of their top, the valence bands have maxima at the zone-boundary point k = (1, 0, 0) (one valley) and at the zone-boundary point k = (0, 0, 0.5) (one valley, 0.27 eV lower). Here k is in the reciprocal axes of the conventional cell. Valleys with a barrier of under 15 meV between them count as one."]}, "run_times": {"this_property": ["r²SCAN+SOC single point with band energies, 5 runs (12 atoms, 75 k-points): from 8 s (bands at 13 k-points) to 22 s (bands at 130 k-points) on 16 vCPUs (Intel Xeon), summing to 75 s.", "Gaussian-process model of a hybrid's correction to the bands, 3 runs: 1 to 2 s each on 4 vCPUs (Intel Xeon), summing to 5 s.", "HSE06+SOC single point with band energies, 2 runs (12 atoms, 36 k-points, light settings): 59 s (bands at 18 k-points) and 67 s (bands at 23 k-points) on 16 vCPUs (Intel Xeon).", "BoltzTraP2, band interpolation and Boltzmann transport (12 atoms, 6 bands, 226 irreducible k-points): 6 s on 4 vCPUs (Intel Xeon).", "BoltzTraP2, band interpolation and search for valleys (12 atoms, 6 bands, 226 irreducible k-points): 6 s on 4 vCPUs (Intel Xeon).", "Together these used 55 vCPU-minutes."]}}